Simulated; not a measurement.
{"formula": "NiPt2Zn3", "space_group": "P-3m1", "property": "electric field gradients and quadrupole couplings", "method": {"name": "r²SCAN", "program": "dft", "known_error": "In our tests on 74 crystals, none a known magnet or with a U, 83 quadrupole couplings lay typically 10% from the measured ones, but small ones can be far off, and in four salts with nearly degenerate d orbitals Fe's Mössbauer splittings were mostly 1.6 to 3 times too large."}, "notes": ["Spin–orbit coupling is left out, which can move the gradients at and beside Pt. In our tests it moved some heavy elements' by next to nothing, and Bi's in Bi₂Se₃ by over half.", "The gradients are those of the magnetic state, whose order, uneven filling of the orbitals or slight distortion can give a site a gradient or an asymmetry that the structure's symmetry forbids."], "caution": "Some of these results are doubtful; see the notes after them.", "values": {"sites": null}, "structure": {"cell": {"a": 4.231, "c": 10.383}, "sites": [["Ni", "2d", "1/3", "2/3", 0.1655], ["Pt", "1a", 0, 0, 0], ["Pt", "1b", 0, 0, 0.5], ["Pt", "2d", "1/3", "2/3", 0.6712], ["Zn", "2c", 0, 0, 0.2444], ["Zn", "2d", "1/3", "2/3", 0.4111], ["Zn", "2d", "1/3", "2/3", 0.9184]], "relaxed_in": "r²SCAN", "starting_structure": "a calculated one from the Alexandria database"}, "ground_state": {"method": "r²SCAN", "program": "dft", "energy_above_hull_meV_per_atom": 42, "magnetic_order": "antiferromagnetic", "kind_of_order_is_decided_in_this_method": false}, "notes_on_the_results": {"notes": ["The gradients are for atoms at rest. Vzz is the tensor's principal value of largest size, in 10²¹ V/m², and η its asymmetry. A site's number counts its element's sites in the structure's order. None is given as a value, since a gradient at Pt didn't settle.", "At Pt1, Vzz = −0.87 along c (towards a neighbouring Zn) and η = 0. A coarser mesh of k-points changes it by 7%.", "The gradient at Pt2 didn't settle, since its Vzz of about +0.05 changes by 0.07 on a coarser mesh of k-points.", "The gradient at Pt3 didn't settle, since its Vzz of about +0.14 changes by 0.05 on a coarser mesh of k-points.", "By Löwdin's projections, Pt1's d orbitals hold 9.36 electrons, and dxy + dx²−y² − (dxz + dyz)/2 − dz² is 0.00, with z along the axis of Vzz. These counts move charge from anions to cations, so they compare only between sites with like neighbours, and to about 0.03 electron. A positive imbalance makes Vzz more positive, but uneven p orbitals, which aren't counted, often outweigh it.", "Vzz at other sites: Ni −0.20, Zn1 −1.10, Zn2 +1.86, Zn3 −0.60.", "At another element's site that isn't called unsure, a coarser mesh of k-points may change the gradient by up to a quarter, or by 0.04 × 10²¹ V/m² where it is small.", "The remaining notes are on the crystal's structure and ground state.", "Another structure of this formula, one from Alexandria in space group P4/mmm, lies 20 meV per atom below the crystal.", "The magnetic order is undecided, since the lowest states are too close to rank with confidence. DFT often gives a metal weak moments that the real one lacks, so this one's may not be real."]}, "run_times": {"this_property": ["r²SCAN single point with electric field gradients, 2 runs (24 atoms, spin-polarised, 800 eV cutoff): 3.9 min (576 k-points) and 4.0 min (288 k-points) on 16 vCPUs (Intel Xeon).", "r²SCAN single point (24 atoms, 288 k-points, spin-polarised): 96 s on 16 vCPUs (Intel Xeon).", "Together these used 2.5 vCPU-hours."]}}